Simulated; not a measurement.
{"formula": "CaNi2O4", "space_group": "C2/m", "property": "effective masses", "method": {"name": "r²SCAN+U without spin–orbit coupling or phonons, as the bare bands' conductivity masses, averaged over each edge's carriers at 300 K", "program": "The DFT code and BoltzTraP2 26.3.1", "known_error": "We have no test on magnets, whose masses depend strongly on the functional and the U."}, "notes": ["A carrier's mass is the harmonic mean over directions.", "The distance to the next band is the least at one k-point, among the states within 0.1 eV of the edge.", "A density-of-states mass is that of one band with both spins which would hold as many carriers.", "The moments are held in their order, which a real crystal may have lost at 300 K. Another order, even of nearly the same energy, can halve or double a heavy mass.", "These masses can depend strongly on the U, and with the same U two codes differed by a quarter in one of our tests. Real carriers in such a crystal may hop as small polarons, which are left out.", "Coordinates of k are in the reciprocal axes of the conventional cell.", "The remaining notes are on the crystal's structure and ground state.", "In our tests on oxides, the gap in r²SCAN with a U missed measured ones by 0.5 eV on average, and was about as often too wide as too narrow.", "r²SCAN+U can choose the wrong magnetic order, or give one to a crystal that really has none."], "caution": "Some of these results are doubtful; see the notes after them.", "values": {"electron_mass_mₑ": 2.4, "electron_masses_by_direction_mₑ": {"at 19° from the normal to the ab plane": 1.6, "along b": 1.9, "at 19° from a": 7.9}, "electron_density_of_states_mass_mₑ": 2.2, "effective_density_of_conduction_states_at_300_K_per_cm3": 8.1e+19, "conduction_bottom_at": "near k = (0.76, 0, 0.13)", "distance_to_the_next_conduction_band_of_its_spin_eV": 0.05, "distance_to_the_conduction_bottom_of_the_other_spin_eV": 1.48, "hole_mass_mₑ": 1.7, "hole_masses_by_direction_mₑ": {"along b": 0.98, "along a": 1.4, "normal to the ab plane": 35}, "hole_density_of_states_mass_mₑ": 1.9, "effective_density_of_valence_states_at_300_K_per_cm3": 6.6e+19, "valence_top_at": "Γ", "distance_to_the_next_valence_band_of_its_spin_eV": 0.23, "distance_to_the_valence_top_of_the_other_spin_eV": 0.88}, "structure": {"cell": {"a": 10.256, "b": 6.291, "c": 6.159, "beta": 127.67}, "sites": [["Ca", "4i", 0.3934, 0, 0.6548], ["Ni", "2a", 0, 0, 0], ["Ni", "2c", 0, 0, 0.5], ["Ni", "4e", 0.25, 0.25, 0], ["O", "4i", 0.2259, 0, 0.2151], ["O", "4i", 0.2762, 0, 0.8536], ["O", "8j", 0.0206, 0.1958, 0.7504]], "relaxed_in": "r²SCAN+U (U = 2.4 eV on Ni)", "starting_structure": "a calculated one from the Materials Project"}, "ground_state": {"method": "r²SCAN+U", "program": "dft", "energy_above_hull_meV_per_atom": 98, "magnetic_order": "ferromagnetic"}, "notes_on_the_results": {"notes": ["The gap of these bands, 0.26 eV, is well under HSE06's, 1.70, but HSE06 can overstate the gaps of such compounds, so either may be the nearer.", "The real crystal may be a metal, without these band edges.", "The remaining notes are on the crystal's structure and ground state.", "Another structure of this formula, one from the Materials Project in space group Pnma, lies 88 meV per atom below the crystal."]}, "run_times": {"this_property": ["r²SCAN+U single point with band energies, 6 runs (14 atoms, 240 k-points, spin-polarised): from 12 s (bands at 1 k-point) to 34 s (bands at 320 k-points) on 16 vCPUs, summing to 2.6 min.", "BoltzTraP2, band interpolation and Boltzmann transport (14 atoms, 6 bands, 607 irreducible k-points): 9 s on 4 vCPUs (AMD EPYC).", "Together these used 42 vCPU-minutes."]}}